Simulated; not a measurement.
{"formula": "TlCuSnTe3", "space_group": "P2_1/m", "property": "plasma frequency and Fermi velocity", "method": {"name": "r²SCAN+rVV10", "program": "The DFT code and BoltzTraP2 26.3.1", "known_error": "In our tests on 28 metals, its plasma frequencies missed the measured ones by 13% in the median and were mostly too high, most of all in the magnets Fe and FeSn, at 1.7 and 2.6 times the measured."}, "notes": ["BoltzTraP2 interpolated the bands from 1128 irreducible k-points. The sums over the Fermi surface are at 300 K, without spin–orbit coupling. The plasma frequency is Drude's, unscreened. All electrons are taken to have one mean free path λ, which isn't calculated. Correlations that make electrons heavier are left out."], "structure": {"cell": {"a": 9.502, "b": 4.191, "c": 9.541, "beta": 106.87}, "sites": [["Tl", "2e", 0.2256, 0.25, 0.1897], ["Cu", "2e", 0.5619, 0.25, 0.0648], ["Sn", "2e", 0.1453, 0.25, 0.6712], ["Te", "2e", 0.4706, 0.25, 0.782], ["Te", "2e", 0.8239, 0.25, 0.5451], ["Te", "2e", 0.8532, 0.25, 0.1093]], "relaxed_in": "r²SCAN+rVV10", "starting_structure": "a calculated one from the Alexandria database"}, "values": {"plasma_frequency_eV": 1.88, "rms_fermi_velocity_1e5_m_per_s": 3.22, "resistivity_times_mean_free_path_1e-16_ohm_m2": 50.5, "lowest_plasma_frequency_eV": 1.38, "highest_plasma_frequency_eV": 2.48, "resistivity_times_mean_free_path_along_best_axis_1e-16_ohm_m2": 32.1, "resistivity_times_mean_free_path_along_worst_axis_1e-16_ohm_m2": 75.0}, "ground_state": {"method": "r²SCAN+rVV10", "program": "dft", "energy_above_hull_meV_per_atom": 35, "magnetic_order": "none"}, "notes_on_the_results": {"notes": ["The plasma frequency is 2.48 eV along b, 1.59 at 19° from c and 1.38 at 19° from the normal to the bc plane, with a root mean square of 1.88. On their own k-mesh, these sums have 0.39 states per eV and atom at the Fermi level.", "The resistivity times λ is 32.1 × 10⁻¹⁶ Ω m² along b, 67.0 at 10° from [10−1] and 75.0 at 10° from [101], with a harmonic mean of 50.5."]}, "run_times": {"this_property": ["r²SCAN+rVV10 single point with band energies, 7 runs (12 atoms, 120 k-points): from 15 s (bands at 59 k-points) to 77 s (bands at 1,128 k-points) on 16 vCPUs (Intel Xeon), summing to 4.7 min.", "BoltzTraP2, band interpolation and Boltzmann transport, 4 runs (12 atoms, 6 bands): from 2 s (150 irreducible k-points) to 7 s (1,128 irreducible k-points) on 4 vCPUs (AMD EPYC), summing to 16 s.", "Together these used 77 vCPU-minutes."]}}